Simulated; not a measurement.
{"formula": "TiRu3O8", "space_group": "Immm", "property": "altermagnetism and spin splitting", "method": {"name": "r²SCAN", "program": "dft", "known_error": "Its classing of a given order agreed with a second analysis for all 137 antiferromagnets in our tests, so it is as sure as the calculated order and structure."}, "notes": ["These values belong to the calculated collinear order, which may well not be the real one, and another order would have others.", "The remaining notes are on the crystal's structure and ground state.", "Without a U, r²SCAN can turn an insulating oxide or halide with moments into a metal.", "r²SCAN can give a metal moments that are too large, or that the real one lacks, and can choose the wrong order."], "caution": "The crystal's structure or ground state is in some doubt; see the notes after the results.", "structure": {"cell": {"a": 5.901, "b": 6.562, "c": 6.548}, "sites": [["Ti", "2a", 0, 0, 0], ["Ru", "2b", 0, 0.5, 0.5], ["Ru", "4f", 0.2579, 0.5, 0], ["O", "4g", 0, 0.3082, 0], ["O", "4h", 0, 0.2101, 0.5], ["O", "8m", 0.2402, 0, 0.2002]], "relaxed_in": "r²SCAN", "starting_structure": "an ordered model of a disordered alloy, made by putting other elements into a structure from the Materials Project or the Crystallography Open Database and relaxing it with the learned potential PET-OMat"}, "values": {"is_altermagnet": false, "largest_spin_moment_within_a_sphere_μB": 1.03}, "ground_state": {"method": "r²SCAN", "program": "dft", "energy_above_hull_meV_per_atom": 43, "magnetic_order": "antiferromagnetic", "kind_of_order_is_decided_in_this_method": false}, "notes_on_the_results": {"notes": ["In the calculated order, spins are parallel out to 3.04 Å, and opposed in all of the Ru1–Ru2 pairs at 3.58 Å and in none at 3.61 Å. An element's sites are numbered as they come in the structure. The real crystal's pattern can be another.", "It isn't an altermagnet, since a translation takes one spin's atoms to the other's, which makes the two spins' bands the same at every k-point. None of the orders that were searched is one.", "The remaining notes are on the crystal's structure and ground state.", "The magnetic order is undecided, since the lowest states are too close to rank with confidence.", "The ground state leaves out spin–orbit coupling, which is strong on Ru, and can change or remove the moments, and with them the order and any gap."]}}